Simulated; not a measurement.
{"formula": "Rb2Cr2O7", "space_group": "C2/c", "property": "band gap under pressure", "method": {"name": "r²SCAN, from cells of slightly less and more volume with the shape and atoms relaxed, at 0 K", "program": "dft", "known_error": "In our tests of r²SCAN on nine mostly stiff crystals without moments, the gap's dE/d ln V was on average 1.0 eV from the measured one and its dE/dP 7 meV per GPa, though a soft crystal's error per GPa can be many times that."}, "notes": ["The remaining notes are on the crystal's structure and ground state.", "In a chromate or an alkali metal's vanadate, the gap in r²SCAN can be too wide, as four were by 15 to 23% in our tests."], "caution": "Some of these results are doubtful; see the notes after them.", "values": {"gap_slope_with_pressure_meV_per_GPa": -6.2, "gap_slope_with_log_volume_eV": 0.12, "least_direct_gap_slope_with_log_volume_eV": -0.06, "hydrostatic_bulk_modulus_GPa": 19.4}, "structure": {"cell": {"a": 13.326, "b": 7.605, "c": 7.712, "beta": 91.57}, "sites": [["Rb", "8f", 0.1461, 0.1453, 0.3516], ["Cr", "8f", 0.101, 0.3289, 0.859], ["O", "4e", 0, 0.5632, 0.25], ["O", "8f", 0.0585, 0.2016, 0.0073], ["O", "8f", 0.1583, 0.2093, 0.7203], ["O", "8f", 0.1763, 0.4737, 0.9397]], "relaxed_in": "r²SCAN", "starting_structure": "a measured one from the Crystallography Open Database"}, "ground_state": {"method": "r²SCAN", "program": "dft", "energy_above_hull_meV_per_atom": 0, "band_gap_eV": 3.11, "magnetic_order": "none"}, "notes_on_the_results": {"notes": ["With 2% less and more volume (steps of 0.02 in ln V), and the shape and atoms relaxed, the pressure changes by +0.41 and −0.36 GPa, which is a bulk modulus of 19.4 GPa. Each 1% of volume changes a by 0.35%, b by 0.40% and c by 0.24%, and the angles too.", "The r²SCAN gap changes by −3 meV when squeezed and by +2 meV when stretched, so dE/d ln V is 0.12 eV and dE/dP is −6.2 meV per GPa.", "The least direct gap changes by +1 meV when squeezed and by −1 meV when stretched, so its dE/d ln V is −0.06 eV and its dE/dP is 3.3 meV per GPa.", "A slope of under 1 eV in the volume is within the method's error, so even its sign is unsure."]}, "run_times": {"this_property": ["r²SCAN relaxation in a fixed cell, 9 runs (22 atoms, 120 k-points): from 16 s (2 steps) to 32 s (4 steps) on 16 vCPUs (AMD EPYC), summing to 3.7 min.", "r²SCAN single point with band energies, 3 runs (22 atoms, 3×3×3 k-mesh, bands at 49 k-points): 9 to 11 s each on 16 vCPUs (AMD EPYC), summing to 30 s.", "Together these used 67 vCPU-minutes."]}}